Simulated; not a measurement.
{"series": "the step H in the O vacancy + H on a nearby anion → the vacancy + H₂, in a cell of charge +2, at the O vacancy of amorphous InGaZn₄O₇ in a stack of amorphous HfO₂ on amorphous InGaZn₄O₇, by its depth at interface 1, amorphous InGaZn₄O₇ under amorphous HfO₂", "what_changes": "its depth, and with it the local bonds and strain, which differ from site to site", "about": "These values are gathered from the members' own records, and the series may have further members that aren't given here. A pair of members is compared in the methods that have both. The methods disagree on it if two put it in opposite orders, each by more than any stated margin, and it's otherwise too close to tell if one is within that margin. Signs are counted likewise. A percentage is null where the mean size is within the margin. Agreement between methods doesn't show that they're right.", "quantities": [{"quantity": "the barrier from the start, in eV", "methods_and_checks": ["Plane-wave PAW DFT, with waves that fade out about a cutoff of 510 eV and end at 561, the one k-point (¼, ¼, ¼) and 0.01 eV of Gaussian smearing. A learned potential proposed each route, and r²SCAN and HSE06 each relaxed its ends and its elastic band, unless a member's note says otherwise. The other hybrids are single points on HSE06's path, and the other functionals on r²SCAN's. Each member has its own lowest route, so the partner atoms can differ, as well as what the series changes. A route has a start and an end. Each is this route's own local minimum, with the reactants or the products side by side, and their lowest form can lie well under it. Against 10 measured activation energies of H₂'s reaction with dangling bonds and of the H's loss, with zero-point terms, HSE06 was 0.35 eV off on average (16% of their size). That missed our marks, but beat predicting no change between like cases. The others' mean misses were: HISS 0.36 eV (17%), r²SCAN 0.39 eV (18%). At the Si and Ge of a channel, its barriers counted from H₂ in the gas were on average 0.33 eV too low (21%), and its energies to free an H atom 0.48 eV too high (18%). Some of the measured barriers count from H₂ dissolved in the oxide, which could move that first error by 0.1 eV (6%) either way. Those are all in Si, SiGe, SiC or SiO₂, and no other material's, passivant's or step's energy was checked."], "members": [{"member": "at a depth of 0.6 Å (O142, which was bonded to one Ga, one Hf and one Zn)", "note": "In r²SCAN an atom over 5 Å away moves by over 0.4 Å between the ends, so the energies may include a change in the stack itself. In r²SCAN the end lies under 0.03 eV below the top, and so is hardly a minimum. In r²SCAN another route's end, with the products placed otherwise, lies 0.20 eV under this one's, so the barrier from there is that much higher. The two paths differ in whether Zn46–O245, O115–Hf177, Hf150–O243, Zn53–H264, Hf176–O241, Zn29–O243, Zn36–O243, O94–Hf153, Hf150–O196, Hf171–O202 and Hf179–O198 change, so some of the functionals' spread may come from that.", "HSE06": 0.85, "HISS": 0.84, "r²SCAN": 0.77}, {"member": "at a depth of 1.8 Å (O92, which was bonded to two Zn, one Ga and one In)", "note": "In r²SCAN another route's start, with the reactants placed otherwise, lies 0.10 eV under this one's, so the barrier from there is that much higher.", "HSE06": 1.07, "HISS": 1.16, "r²SCAN": 0.95}, {"member": "at a depth of 2.7 Å (O84, which was bonded to three Zn and one Ga)", "note": "The two paths differ in whether Zn59–O83 changes, so some of the functionals' spread may come from that.", "HSE06": 0.7, "HISS": 0.77, "r²SCAN": 0.64}, {"member": "at a depth of 6.7 Å (O86, which was bonded to two Ga and one Zn)", "note": "In r²SCAN the program warned that an end may lie above its minimum, which would make the barrier from it too low. In r²SCAN an atom over 5 Å away moves by over 0.4 Å between the ends, so the energies may include a change in the stack itself. In r²SCAN another route's start, with the reactants placed otherwise, lies 0.34 eV under this one's, so the barrier from there is that much higher. The two paths differ in whether Hf164–O233 and Zn59–O122 change, so some of the functionals' spread may come from that.", "HSE06": 0.55, "HISS": 0.63, "r²SCAN": 0.41}], "agreement": {"margin": 0.05, "all methods": {"on_each_member's_sign": {"agree": 4, "disagree": 0}, "on_each_pair's_order": {"agree": 6, "disagree": 0}}, "HISS against HSE06": {"on_each_member's_sign": {"agree": 4, "disagree": 0}, "on_each_pair's_order": {"agree": 6, "disagree": 0}, "mean_difference": 0.0575, "mean_absolute_difference_as_percent_of_the_mean_size": 7.9, "mean_absolute_difference_in_changes_between_members_as_percent_of_their_mean_size": 18.1}, "r²SCAN against HSE06": {"on_each_member's_sign": {"agree": 4, "disagree": 0}, "on_each_pair's_order": {"agree": 6, "disagree": 0}, "mean_difference": -0.1, "mean_absolute_difference_as_percent_of_the_mean_size": 12.6, "mean_absolute_difference_in_changes_between_members_as_percent_of_their_mean_size": 16.4}}}, {"quantity": "the reverse barrier, in eV", "methods_and_checks": ["Plane-wave PAW DFT, with waves that fade out about a cutoff of 510 eV and end at 561, the one k-point (¼, ¼, ¼) and 0.01 eV of Gaussian smearing. A learned potential proposed each route, and r²SCAN and HSE06 each relaxed its ends and its elastic band, unless a member's note says otherwise. The other hybrids are single points on HSE06's path, and the other functionals on r²SCAN's. Each member has its own lowest route, so the partner atoms can differ, as well as what the series changes. A route has a start and an end. Each is this route's own local minimum, with the reactants or the products side by side, and their lowest form can lie well under it. Against 10 measured activation energies of H₂'s reaction with dangling bonds and of the H's loss, with zero-point terms, HSE06 was 0.35 eV off on average (16% of their size). That missed our marks, but beat predicting no change between like cases. The others' mean misses were: HISS 0.36 eV (17%), r²SCAN 0.39 eV (18%). At the Si and Ge of a channel, its barriers counted from H₂ in the gas were on average 0.33 eV too low (21%), and its energies to free an H atom 0.48 eV too high (18%). Some of the measured barriers count from H₂ dissolved in the oxide, which could move that first error by 0.1 eV (6%) either way. Those are all in Si, SiGe, SiC or SiO₂, and no other material's, passivant's or step's energy was checked."], "members": [{"member": "at a depth of 0.6 Å (O142, which was bonded to one Ga, one Hf and one Zn)", "note": "In r²SCAN an atom over 5 Å away moves by over 0.4 Å between the ends, so the energies may include a change in the stack itself. In r²SCAN the end lies under 0.03 eV below the top, and so is hardly a minimum. In r²SCAN another route's end, with the products placed otherwise, lies 0.20 eV under this one's, so the barrier from there is that much higher. The two paths differ in whether Zn46–O245, O115–Hf177, Hf150–O243, Zn53–H264, Hf176–O241, Zn29–O243, Zn36–O243, O94–Hf153, Hf150–O196, Hf171–O202 and Hf179–O198 change, so some of the functionals' spread may come from that.", "HSE06": 0.04, "HISS": 0.09, "r²SCAN": 0.03}, {"member": "at a depth of 1.8 Å (O92, which was bonded to two Zn, one Ga and one In)", "note": "In r²SCAN another route's start, with the reactants placed otherwise, lies 0.10 eV under this one's, so the barrier from there is that much higher.", "HSE06": 0.16, "HISS": 0.24, "r²SCAN": 0.13}, {"member": "at a depth of 2.7 Å (O84, which was bonded to three Zn and one Ga)", "note": "The two paths differ in whether Zn59–O83 changes, so some of the functionals' spread may come from that.", "HSE06": 0.23, "HISS": 0.26, "r²SCAN": 0.22}, {"member": "at a depth of 6.7 Å (O86, which was bonded to two Ga and one Zn)", "note": "In r²SCAN the program warned that an end may lie above its minimum, which would make the barrier from it too low. In r²SCAN an atom over 5 Å away moves by over 0.4 Å between the ends, so the energies may include a change in the stack itself. In r²SCAN another route's start, with the reactants placed otherwise, lies 0.34 eV under this one's, so the barrier from there is that much higher. The two paths differ in whether Hf164–O233 and Zn59–O122 change, so some of the functionals' spread may come from that.", "HSE06": 0.4, "HISS": 0.5, "r²SCAN": 0.37}], "agreement": {"margin": 0.05, "all methods": {"on_each_member's_sign": {"agree": 3, "disagree": 0, "too_close_to_tell": 1}, "on_each_pair's_order": {"agree": 5, "disagree": 0, "too_close_to_tell": 1}}, "HISS against HSE06": {"on_each_member's_sign": {"agree": 3, "disagree": 0, "too_close_to_tell": 1}, "on_each_pair's_order": {"agree": 5, "disagree": 0, "too_close_to_tell": 1}, "mean_difference": 0.065, "mean_absolute_difference_as_percent_of_the_mean_size": 31.3, "mean_absolute_difference_in_changes_between_members_as_percent_of_their_mean_size": 20.9}, "r²SCAN against HSE06": {"on_each_member's_sign": {"agree": 3, "disagree": 0, "too_close_to_tell": 1}, "on_each_pair's_order": {"agree": 6, "disagree": 0}, "mean_difference": -0.02, "mean_absolute_difference_as_percent_of_the_mean_size": 9.6, "mean_absolute_difference_in_changes_between_members_as_percent_of_their_mean_size": 7.0}}}, {"quantity": "the reaction energy, in eV", "methods_and_checks": ["Plane-wave PAW DFT, with waves that fade out about a cutoff of 510 eV and end at 561, the one k-point (¼, ¼, ¼) and 0.01 eV of Gaussian smearing. A learned potential proposed each route, and r²SCAN and HSE06 each relaxed its ends and its elastic band, unless a member's note says otherwise. The other hybrids are single points on HSE06's path, and the other functionals on r²SCAN's. Each member has its own lowest route, so the partner atoms can differ, as well as what the series changes. A route has a start and an end. Each is this route's own local minimum, with the reactants or the products side by side, and their lowest form can lie well under it. Against 10 measured activation energies of H₂'s reaction with dangling bonds and of the H's loss, with zero-point terms, HSE06 was 0.35 eV off on average (16% of their size). That missed our marks, but beat predicting no change between like cases. The others' mean misses were: HISS 0.36 eV (17%), r²SCAN 0.39 eV (18%). At the Si and Ge of a channel, its barriers counted from H₂ in the gas were on average 0.33 eV too low (21%), and its energies to free an H atom 0.48 eV too high (18%). Some of the measured barriers count from H₂ dissolved in the oxide, which could move that first error by 0.1 eV (6%) either way. Those are all in Si, SiGe, SiC or SiO₂, and no other material's, passivant's or step's energy was checked."], "members": [{"member": "at a depth of 0.6 Å (O142, which was bonded to one Ga, one Hf and one Zn)", "note": "In r²SCAN an atom over 5 Å away moves by over 0.4 Å between the ends, so the energies may include a change in the stack itself. In r²SCAN the end lies under 0.03 eV below the top, and so is hardly a minimum. In r²SCAN another route's end, with the products placed otherwise, lies 0.20 eV under this one's, so the barrier from there is that much higher. The two paths differ in whether Zn46–O245, O115–Hf177, Hf150–O243, Zn53–H264, Hf176–O241, Zn29–O243, Zn36–O243, O94–Hf153, Hf150–O196, Hf171–O202 and Hf179–O198 change, so some of the functionals' spread may come from that.", "HSE06": 0.82, "HISS": 0.75, "r²SCAN": 0.74}, {"member": "at a depth of 1.8 Å (O92, which was bonded to two Zn, one Ga and one In)", "note": "In r²SCAN another route's start, with the reactants placed otherwise, lies 0.10 eV under this one's, so the barrier from there is that much higher.", "HSE06": 0.91, "HISS": 0.92, "r²SCAN": 0.82}, {"member": "at a depth of 2.7 Å (O84, which was bonded to three Zn and one Ga)", "note": "The two paths differ in whether Zn59–O83 changes, so some of the functionals' spread may come from that.", "HSE06": 0.47, "HISS": 0.51, "r²SCAN": 0.42}, {"member": "at a depth of 6.7 Å (O86, which was bonded to two Ga and one Zn)", "note": "In r²SCAN the program warned that an end may lie above its minimum, which would make the barrier from it too low. In r²SCAN an atom over 5 Å away moves by over 0.4 Å between the ends, so the energies may include a change in the stack itself. In r²SCAN another route's start, with the reactants placed otherwise, lies 0.34 eV under this one's, so the barrier from there is that much higher. The two paths differ in whether Hf164–O233 and Zn59–O122 change, so some of the functionals' spread may come from that.", "HSE06": 0.15, "HISS": 0.13, "r²SCAN": 0.04}], "agreement": {"margin": 0.05, "all methods": {"on_each_member's_sign": {"agree": 3, "disagree": 0, "too_close_to_tell": 1}, "on_each_pair's_order": {"agree": 6, "disagree": 0}}, "HISS against HSE06": {"on_each_member's_sign": {"agree": 4, "disagree": 0}, "on_each_pair's_order": {"agree": 6, "disagree": 0}, "mean_difference": -0.01, "mean_absolute_difference_as_percent_of_the_mean_size": 6.0, "mean_absolute_difference_in_changes_between_members_as_percent_of_their_mean_size": 13.7}, "r²SCAN against HSE06": {"on_each_member's_sign": {"agree": 3, "disagree": 0, "too_close_to_tell": 1}, "on_each_pair's_order": {"agree": 6, "disagree": 0}, "mean_difference": -0.0825, "mean_absolute_difference_as_percent_of_the_mean_size": 14.0, "mean_absolute_difference_in_changes_between_members_as_percent_of_their_mean_size": 7.2}}}]}